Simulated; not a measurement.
{"formula": "Ti4SnTe8", "space_group": "R-3m", "property": "magnetic ground state among collinear orders", "method": {"name": "r²SCAN+rVV10", "program": "dft", "known_error": "On metals with no moment on V to Ni or in an f shell in our tests, it told rightly whether a magnet has a net moment or is an antiferromagnet in 4 of 7, gave moments to 7 of 18 that have no magnetic order, and made weak magnets' moments several times too large. Its competing phases and elements may have used any of our builds. Put on one zero, their energies agreed within 0.13 meV per atom in nine of ten, but about one magnetic run in fifty ended in another state."}, "notes": ["The moments are spins alone, and a site's is that within a sphere whose radius is about 0.4 of its atom's shortest bond.", "A label such as Ti1 counts that element's sites, in the structure's order.", "The values with spin–orbit coupling rest on a further run, with no atom moved and the spins started along c. All the others leave it out.", "The polarisation is averaged over about 0.1 eV.", "r²SCAN+rVV10 can give a metal moments that are too large, or that the real one lacks, and can choose the wrong order."], "caution": "Some of these results are doubtful; see the notes after them.", "structure": {"cell": {"a": 7.724, "c": 22.218}, "sites": [["Ti", "3a", 0, 0, 0], ["Ti", "9e", 0.5, 0, 0], ["Sn", "3b", 0, 0, 0.5], ["Te", "6c", 0, 0, 0.2577], ["Te", "18h", 0.1645, 0.8355, 0.0756]], "relaxed_in": "r²SCAN+rVV10", "starting_structure": "a calculated one from the Alexandria database"}, "values": {"magnetic_order": "ferromagnetic", "kind_of_order_is_decided_in_this_method": false, "net_moment_μB_per_formula_unit": 2.12, "magnetisation_T": 0.064, "site_moments_μB": {"Ti1": 0.67, "Ti2": 0.5, "Te1": -0.06, "Te2": -0.05}, "spin_polarisation_at_fermi_level_percent": 87, "with_spin_orbit": {"sizes_of_spin_moments_μB": {"Ti": {"from": 0.53, "to": 0.66}}, "net_spin_moment_μB_per_formula_unit": 2.21}, "without_it_on_the_same_k_points": {"sizes_of_spin_moments_μB": {"Ti": {"from": 0.54, "to": 0.66}}, "net_spin_moment_μB_per_formula_unit": 2.25}, "list_of_orders": [{"order": "parallel spins", "energy_meV_per_magnetic_atom": 0}, {"order": "spins opposed in none of the Ti1–Ti2 pairs at 3.86 Å, none at 6.69 Å and all at 7.73 Å", "energy_meV_per_magnetic_atom": 3.1}, {"order": "spins opposed in none of the Ti1–Ti2 pairs at 3.86 Å, all at 6.69 Å and all at 7.73 Å (0.3 to 0.7 μB on only half of the Ti)", "energy_meV_per_magnetic_atom": 18.6}, {"order": "spins opposed in 1/3 of the Ti1–Ti2 pairs at 3.86 Å, 2/3 at 6.69 Å and 1/3 at 7.73 Å (0.4 μB on Ti)", "energy_meV_per_magnetic_atom": 19.6}]}, "ground_state": {"method": "r²SCAN+rVV10", "program": "dft", "energy_above_hull_meV_per_atom": 64}, "notes_on_the_results": {"notes": ["By their coarse meshes of k-points, the list's energies can be several meV off.", "The magnetic order is undecided, since the lowest states are too close to rank with confidence. One of them has opposed spins and no net moment, and the values are for another.", "This is the lowest state found from nine collinear starts. The list's distances and energies, per Ti, are from rougher runs with fewer k-points, on the structure relaxed from parallel spins. With the full k-points, and relaxed only where that promised a gain, the best other state lies 3.0 meV per Ti higher. The list leaves out further states, from +20 up."]}}